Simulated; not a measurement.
{"formula": "Sr2NF", "space_group": "R-3m", "property": "spin–orbit splittings at the band edges", "method": {"name": "r²SCAN with spin–orbit coupling", "program": "dft", "known_error": "In our tests on 11 semiconductors with no atom heavier than tellurium, r²SCAN's split-off energies were typically 5% under the measured ones (in Carrier and Wei, arXiv:cond-mat/0403409), while its gaps are usually too narrow, and its spin splittings have had only one test against measurement (Sakano et al., arXiv:1205.3005)."}, "notes": ["The bands, and so the gap, were made self-consistent with spin–orbit coupling, with no atom moved.", "The crystal has an inversion, which with time reversal keeps every level twofold, so no band's spins are split.", "Coordinates of k are in the reciprocal axes of the conventional cell.", "The remaining notes are on the crystal's structure and ground state.", "The gap in r²SCAN is typically 20 to 30% too narrow, by our tests."], "structure": {"cell": {"a": 3.772, "c": 18.341}, "sites": [["Sr", "6c", 0, 0, 0.2588], ["N", "3a", 0, 0, 0], ["F", "3b", 0, 0, 0.5]], "relaxed_in": "r²SCAN", "starting_structure": "a calculated one from the Alexandria database"}, "values": {"r²SCAN_gap_without_the_coupling_eV": 1.94, "r²SCAN_gap_with_the_coupling_eV": 1.94, "valence_top_at": "zone-boundary point k = (0, 0.5, 1)", "conduction_bottom_at": "Γ", "valence_spin_splitting_meV": 0, "valence_spin_splitting_coefficient_α_eV_Å": 0, "conduction_spin_splitting_meV": 0, "conduction_spin_splitting_coefficient_α_eV_Å": 0}, "ground_state": {"method": "r²SCAN", "program": "dft", "energy_above_hull_meV_per_atom": 0, "magnetic_order": "none"}, "notes_on_the_results": {"notes": ["Without the coupling, neither edge is a threefold level that lies clear of the other bands, so no split-off energy is given."]}, "run_times": {"this_property": ["r²SCAN+SOC single point with band energies (4 atoms, 108 k-points, with a search for the band edges over many further k-points): 7 s on 4 vCPUs (AMD EPYC)."]}}